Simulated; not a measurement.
{"series": "Ions by the loss of H from RuHX, in the gas", "what_changes": "the ligand X", "about": "These values are gathered from the members' own records, and the series may have further members that aren't given here. A pair of members is compared in the methods that have both. The methods disagree on it if two put it in opposite orders, each by more than any stated margin, and it's otherwise too close to tell if one is within that margin. Signs are counted likewise. A percentage is null where the mean size is within the margin. Agreement between methods doesn't show that they're right.", "quantities": [{"quantity": "the threshold at 0 K of dissociative attachment, with the electron on what is lost, in eV", "methods_and_checks": ["A threshold is the least energy that an electron has to bring for the parts at rest, with no barrier or resonance calculated, and a negative one means that the step gives out energy. Single points in PySCF, in a triple-zeta basis with diffuse functions (quadruple zeta for CCSD(T)), on ωB97X-D3(BJ) structures, with a shared spin–orbit shift and, unless the value is vertical, zero-point energy. A member may never have been made. Each ion has the lowest form that any start reached. Other isomers weren't searched for, and may lie lower. Thresholds of attachment aren't checked against measurements."], "members": [{"member": "e⁻ + RuCpH → RuCp + H⁻ (X = Cp)", "ωB97M-V": 2.4, "PBE0-D3(BJ)": 2.49, "r²SCAN-D4": 2.57, "B2GP-PLYP-D3(BJ)": 2.66, "CCSD(T)": 2.57}, {"member": "e⁻ + Ru(MeCp)H → Ru(MeCp) + H⁻ (X = MeCp, methylcyclopentadienyl)", "ωB97M-V": 2.44, "PBE0-D3(BJ)": 2.53, "r²SCAN-D4": 2.6, "B2GP-PLYP-D3(BJ)": 2.7, "CCSD(T)": 2.61}, {"member": "e⁻ + RuH2 → RuH + H⁻ (X = H)", "ωB97M-V": 1.86, "PBE0-D3(BJ)": 1.92, "r²SCAN-D4": 1.97, "B2GP-PLYP-D3(BJ)": 2.01, "CCSD(T)": 1.9}, {"member": "e⁻ + RuHF → RuF + H⁻ (X = F)", "note": "ωB97M-V is 0.35 eV from CCSD(T) for this value, so the main value is unsure. The triplet of RuHF lies too close to its quintet to be sure of its spin.", "ωB97M-V": 1.79, "PBE0-D3(BJ)": 2.09, "r²SCAN-D4": 2.18, "B2GP-PLYP-D3(BJ)": 2.12, "CCSD(T)": 2.14}, {"member": "e⁻ + RuHCl → RuCl + H⁻ (X = Cl)", "note": "The methods disagree on the spin of RuHCl: the triplet is lower in ωB97M-V, by up to 0.05 eV. The relaxed RuHCl is taken as the quintet in every method.", "ωB97M-V": 1.49, "PBE0-D3(BJ)": 1.77, "r²SCAN-D4": 1.9, "B2GP-PLYP-D3(BJ)": 1.79, "CCSD(T)": 1.8}], "agreement": {"margin": 0.05, "all methods": {"on_each_member's_sign": {"agree": 5, "disagree": 0}, "on_each_pair's_order": {"agree": 8, "disagree": 1, "too_close_to_tell": 1}}, "PBE0-D3(BJ) against ωB97M-V": {"on_each_member's_sign": {"agree": 5, "disagree": 0}, "on_each_pair's_order": {"agree": 8, "disagree": 1, "too_close_to_tell": 1}, "mean_difference": 0.164, "mean_absolute_difference_as_percent_of_the_mean_size": 8.2, "mean_absolute_difference_in_changes_between_members_as_percent_of_their_mean_size": 26.7}, "r²SCAN-D4 against ωB97M-V": {"on_each_member's_sign": {"agree": 5, "disagree": 0}, "on_each_pair's_order": {"agree": 8, "disagree": 1, "too_close_to_tell": 1}, "mean_difference": 0.248, "mean_absolute_difference_as_percent_of_the_mean_size": 12.4, "mean_absolute_difference_in_changes_between_members_as_percent_of_their_mean_size": 33.1}, "B2GP-PLYP-D3(BJ) against ωB97M-V": {"on_each_member's_sign": {"agree": 5, "disagree": 0}, "on_each_pair's_order": {"agree": 8, "disagree": 1, "too_close_to_tell": 1}, "mean_difference": 0.26, "mean_absolute_difference_as_percent_of_the_mean_size": 13.0, "mean_absolute_difference_in_changes_between_members_as_percent_of_their_mean_size": 15.9}, "CCSD(T) against ωB97M-V": {"on_each_member's_sign": {"agree": 5, "disagree": 0}, "on_each_pair's_order": {"agree": 8, "disagree": 1, "too_close_to_tell": 1}, "mean_difference": 0.208, "mean_absolute_difference_as_percent_of_the_mean_size": 10.4, "mean_absolute_difference_in_changes_between_members_as_percent_of_their_mean_size": 30.3}}}, {"quantity": "the threshold at 0 K of dissociative ionisation, in eV", "methods_and_checks": ["A threshold is the least energy that an electron has to bring for the parts at rest, with no barrier or resonance calculated, and a negative one means that the step gives out energy. Single points in PySCF, in a triple-zeta basis with diffuse functions (quadruple zeta for CCSD(T)), on ωB97X-D3(BJ) structures, with a shared spin–orbit shift and, unless the value is vertical, zero-point energy. A member may never have been made. Each ion has the lowest form that any start reached. Other isomers weren't searched for, and may lie lower. The check that follows covers only the members that are marked as within it. On 16 measured thresholds of dissociative ionisation (of halomethanes, three hydrides and three carbonyls), ωB97M-V is off by a mean of 0.25 eV (2.1%), which passes the limit of 3% that was set beforehand, as do its trends."], "members": [{"member": "e⁻ + RuCpH → RuCp⁺ + H + 2 e⁻ (X = Cp)", "ωB97M-V": 8.9, "PBE0-D3(BJ)": 8.81, "r²SCAN-D4": 8.98, "B2GP-PLYP-D3(BJ)": 8.77, "CCSD(T)": 8.95}, {"member": "e⁻ + Ru(MeCp)H → Ru(MeCp)⁺ + H + 2 e⁻ (X = MeCp, methylcyclopentadienyl)", "ωB97M-V": 8.76, "PBE0-D3(BJ)": 8.65, "r²SCAN-D4": 8.83, "B2GP-PLYP-D3(BJ)": 8.62, "CCSD(T)": 8.82}, {"member": "e⁻ + RuH2 → RuH⁺ + H + 2 e⁻ (X = H)", "note": "The methods disagree on the spin of RuH⁺: the triplet is lower in ωB97M-V, by up to 0.20 eV. The relaxed RuH⁺ is taken as the quintet in every method.", "ωB97M-V": 10.85, "PBE0-D3(BJ)": 10.77, "r²SCAN-D4": 10.98, "B2GP-PLYP-D3(BJ)": 10.72, "CCSD(T)": 10.78}, {"member": "e⁻ + RuHF → RuF⁺ + H + 2 e⁻ (X = F)", "note": "The triplet of RuHF lies too close to its quintet to be sure of its spin.", "ωB97M-V": 10.87, "PBE0-D3(BJ)": 10.88, "r²SCAN-D4": 11.02, "B2GP-PLYP-D3(BJ)": 10.84, "CCSD(T)": 11.0}, {"member": "e⁻ + RuHCl → RuCl⁺ + H + 2 e⁻ (X = Cl)", "note": "The methods disagree on the spin of RuHCl: the triplet is lower in ωB97M-V, by up to 0.05 eV. The relaxed RuHCl is taken as the quintet in every method.", "ωB97M-V": 10.55, "PBE0-D3(BJ)": 10.5, "r²SCAN-D4": 10.63, "B2GP-PLYP-D3(BJ)": 10.47, "CCSD(T)": 10.64}], "agreement": {"margin": 0.05, "all methods": {"on_each_member's_sign": {"agree": 5, "disagree": 0}, "on_each_pair's_order": {"agree": 9, "disagree": 0, "too_close_to_tell": 1}}, "PBE0-D3(BJ) against ωB97M-V": {"on_each_member's_sign": {"agree": 5, "disagree": 0}, "on_each_pair's_order": {"agree": 9, "disagree": 0, "too_close_to_tell": 1}, "mean_difference": -0.064, "mean_absolute_difference_as_percent_of_the_mean_size": 0.7, "mean_absolute_difference_in_changes_between_members_as_percent_of_their_mean_size": 4.5}, "r²SCAN-D4 against ωB97M-V": {"on_each_member's_sign": {"agree": 5, "disagree": 0}, "on_each_pair's_order": {"agree": 9, "disagree": 0, "too_close_to_tell": 1}, "mean_difference": 0.102, "mean_absolute_difference_as_percent_of_the_mean_size": 1.0, "mean_absolute_difference_in_changes_between_members_as_percent_of_their_mean_size": 3.4}, "B2GP-PLYP-D3(BJ) against ωB97M-V": {"on_each_member's_sign": {"agree": 5, "disagree": 0}, "on_each_pair's_order": {"agree": 9, "disagree": 0, "too_close_to_tell": 1}, "mean_difference": -0.102, "mean_absolute_difference_as_percent_of_the_mean_size": 1.0, "mean_absolute_difference_in_changes_between_members_as_percent_of_their_mean_size": 4.4}, "CCSD(T) against ωB97M-V": {"on_each_member's_sign": {"agree": 5, "disagree": 0}, "on_each_pair's_order": {"agree": 9, "disagree": 0, "too_close_to_tell": 1}, "mean_difference": 0.052, "mean_absolute_difference_as_percent_of_the_mean_size": 0.8, "mean_absolute_difference_in_changes_between_members_as_percent_of_their_mean_size": 7.1}}}, {"quantity": "the threshold at 0 K of dissociative attachment, with the electron on what remains, in eV", "methods_and_checks": ["A threshold is the least energy that an electron has to bring for the parts at rest, with no barrier or resonance calculated, and a negative one means that the step gives out energy. Single points in PySCF, in a triple-zeta basis with diffuse functions (quadruple zeta for CCSD(T)), on ωB97X-D3(BJ) structures, with a shared spin–orbit shift and, unless the value is vertical, zero-point energy. A member may never have been made. Each ion has the lowest form that any start reached. Other isomers weren't searched for, and may lie lower. Thresholds of attachment aren't checked against measurements."], "members": [{"member": "e⁻ + RuCpH → RuCp⁻ + H (X = Cp)", "note": "The methods disagree on the spin of RuCp⁻: in CCSD(T) the triplet, at the neutral's structure, is 0.06 eV below the relaxed quintet that is given, in electronic energy. The methods disagree on the spin of RuCp⁻: the triplet is lower in B2GP-PLYP-D3(BJ), by up to 0.09 eV. The relaxed RuCp⁻ is taken as the quintet in every method.", "ωB97M-V": 2.68, "PBE0-D3(BJ)": 2.53, "r²SCAN-D4": 2.55, "B2GP-PLYP-D3(BJ)": 2.78, "CCSD(T)": 2.75}, {"member": "e⁻ + Ru(MeCp)H → Ru(MeCp)⁻ + H (X = MeCp, methylcyclopentadienyl)", "note": "The methods disagree on the spin of Ru(MeCp)⁻: the quintet is lower in ωB97M-V, by up to 0.05 eV. The relaxed Ru(MeCp)⁻ is taken as the triplet in every method.", "ωB97M-V": 2.84, "PBE0-D3(BJ)": 2.61, "r²SCAN-D4": 2.64, "B2GP-PLYP-D3(BJ)": 2.71, "CCSD(T)": 2.7}, {"member": "e⁻ + RuH2 → RuH⁻ + H (X = H)", "note": "In ωB97M-V, RuH⁻ is a mixture of spins (⟨S²⟩ is 2.32, against 2.00 for a pure triplet), and no energy is corrected for that.", "ωB97M-V": 1.96, "PBE0-D3(BJ)": 1.9, "r²SCAN-D4": 1.94, "B2GP-PLYP-D3(BJ)": 2.01, "CCSD(T)": 1.88}, {"member": "e⁻ + RuHF → RuF⁻ + H (X = F)", "note": "The triplet of RuHF lies too close to its quintet to be sure of its spin.", "ωB97M-V": 1.42, "PBE0-D3(BJ)": 1.42, "r²SCAN-D4": 1.41, "B2GP-PLYP-D3(BJ)": 1.31, "CCSD(T)": 1.3}, {"member": "e⁻ + RuHCl → RuCl⁻ + H (X = Cl)", "note": "The methods disagree on the spin of RuHCl: the triplet is lower in ωB97M-V, by up to 0.05 eV. The relaxed RuHCl is taken as the quintet in every method.", "ωB97M-V": 1.01, "PBE0-D3(BJ)": 1.03, "r²SCAN-D4": 1.06, "B2GP-PLYP-D3(BJ)": 0.9, "CCSD(T)": 0.95}], "agreement": {"margin": 0.05, "all methods": {"on_each_member's_sign": {"agree": 5, "disagree": 0}, "on_each_pair's_order": {"agree": 9, "disagree": 1}}, "PBE0-D3(BJ) against ωB97M-V": {"on_each_member's_sign": {"agree": 5, "disagree": 0}, "on_each_pair's_order": {"agree": 10, "disagree": 0}, "mean_difference": -0.084, "mean_absolute_difference_as_percent_of_the_mean_size": 4.6, "mean_absolute_difference_in_changes_between_members_as_percent_of_their_mean_size": 13.2}, "r²SCAN-D4 against ωB97M-V": {"on_each_member's_sign": {"agree": 5, "disagree": 0}, "on_each_pair's_order": {"agree": 10, "disagree": 0}, "mean_difference": -0.062, "mean_absolute_difference_as_percent_of_the_mean_size": 4.1, "mean_absolute_difference_in_changes_between_members_as_percent_of_their_mean_size": 12.6}, "B2GP-PLYP-D3(BJ) against ωB97M-V": {"on_each_member's_sign": {"agree": 5, "disagree": 0}, "on_each_pair's_order": {"agree": 9, "disagree": 1}, "mean_difference": -0.04, "mean_absolute_difference_as_percent_of_the_mean_size": 5.0, "mean_absolute_difference_in_changes_between_members_as_percent_of_their_mean_size": 12.6}, "CCSD(T) against ωB97M-V": {"on_each_member's_sign": {"agree": 5, "disagree": 0}, "on_each_pair's_order": {"agree": 9, "disagree": 0, "too_close_to_tell": 1}, "mean_difference": -0.066, "mean_absolute_difference_as_percent_of_the_mean_size": 4.7, "mean_absolute_difference_in_changes_between_members_as_percent_of_their_mean_size": 9.8}}}]}